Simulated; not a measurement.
{"defect": "a dangling bond on Si, backed by two N and one O", "passivant": "Al in place of the Si", "place": "4.1 Å into the amorphous Si₄O₅N₂ from interface 1, Si(001) under Si₄O₅N₂", "stack": "Si₄O₅N₂ on Si(001)", "series": ["one dangling bond's passivants (at H148, a dangling bond on Si, backed by two N and one O) in a stack of Si₄O₅N₂ on Si(001), by the passivant", "Al in place of the Si on the dangling bonds in a stack of Si₄O₅N₂ on Si(001)"], "model": "The clean cell has 236 atoms and is 11.5 × 11.5 Å in the plane. It repeats 18 Å of Si and 11 Å of amorphous Si₄O₅N₂, with no vacuum. In the plane the Si has r²SCAN's lattice constant (a = 5.444 Å). The film is one small, fully bonded network of about 2.4 g/cm³, which stands in for the glass. The channel's atoms with one, two and three bonds to O or N number 4, 4 and 1 at interface 1, and 4, 5 and 3 at interface 2. The cell is one of 48 networks that were annealed by switching bonds under a model of springs, with six H atoms on chosen sorts of site. The learned potential PET-MAD relaxed the lowest, and r²SCAN chose among eight for a low energy, a clean gap, a small field in the channel and a usual density. The cell was aged until 47 anneals and pushes with PET-MAD proposed nothing that r²SCAN put 0.01 eV lower. r²SCAN then relaxed its atoms and its period. A real interface has many local structures, and this is only one.", "method": "Plane-wave PAW DFT in our DFT code, with waves that fade out about a cutoff of 510 eV and end at 561, the one k-point (¼, ¼, ¼) and 0.01 eV of Gaussian smearing. The meta-GGA r²SCAN and the screened hybrid HSE06 each relaxed all the atoms, at a fixed lattice. The learned potential PET-MAD, which knows no charge, relaxed 10 starts of the bare defect and 14 with the passivant, and proposed their forms. Rough neutral single points, and then the relaxed states' orbitals, suggested which charges could be stable with the Fermi level between about -1.6 and 2.7 eV on HSE06's scale below. No charge past ±4 was tried, nor past ±2 in a cell that differs from the clean one only by an O atom or an added H. r²SCAN relaxed the likeliest forms, and any that were built by rule, with the charge +1, 0 or −1 when bare and 0 or −2 with the passivant. HSE06 relaxed the lowest of them, and further starts. Each charge's lowest state was then solved again with a free spin and a search for lower electronic states. A charge counts only if it stays at the defect, and its periodic images are removed by this study's own solution of Komsa and Pasquarello's model for layered dielectrics. The single points are only of the charges that HSE06 holds. So small a cell can't show a shallow level. A layer's band edges are calculated apart, in the same functional on a k-mesh, and lined up by the potential at its inner atoms. They are the bulk material's, and lack a thin layer's confinement, though a monolayer's are those of the lone sheet. A crystal's have r²SCAN's shift from spin–orbit coupling, which nothing else has, and a glass's lie in the tails of its bands. No energy has vibrations or temperature.", "known_errors": "Against 10 measured activation energies of H₂'s reaction with dangling bonds and of the H's loss, with zero-point terms, HSE06 was 0.35 eV off on average (16% of their size). That missed our marks, but beat predicting no change between like cases. The others' mean misses were: HISS 0.36 eV (17%), r²SCAN 0.39 eV (18%). At the Si and Ge of a channel, its barriers counted from H₂ in the gas were on average 0.33 eV too low (21%), and its energies to free an H atom 0.48 eV too high (18%). Some of the measured barriers count from H₂ dissolved in the oxide, which could move that first error by 0.1 eV (6%) either way. Those are all in Si, SiGe, SiC or SiO₂, and no other material's, passivant's or step's energy was checked. r²SCAN's anharmonic X–H stretches were on average 2.6% from 12 measured ones, some of them on free surfaces. That failed our check, as it did no better between like cases than predicting no change. Against 10 measured levels of dangling bonds at Si and SiC under SiO₂, HSE06 was 0.58 eV off on average (28% of the gap). That failed our check, as it did no better between like cases than predicting no change. On Si its +1/0 levels were on average 0.31 eV too low (28%), and its 0/−1 levels 0.13 eV too high (12%). On SiC those of a C adatom over a second-layer C, which may not be the measured centre, were 2.01 eV too high (62%). Against 46 measured levels of main-group defects in bulk crystals, placed in the middle of such stacks' channels, HSE06 gave a value for 43, and was 0.13 eV off on average (7% of the gap). That missed our marks, but beat predicting no change between like cases. Against 24 measured levels of transition metals placed likewise, HSE06 was 0.18 eV off on average (13% of the gap). That passed our check. Against 9 measured levels in insulators, which are less surely assigned, HSE06 gave a value for 7, and was 0.54 eV off on average (8% of the insulator's calculated gap), mostly too low. That missed our marks, but beat predicting no change between like cases. Against 36 measured valence offsets at insulators, HSE06 was 0.73 eV off on average (36% of their size), mostly too low. That missed our marks, but beat predicting no change between like cases. HSE06's isotropic hyperfine couplings were a median of 22% from 9 measured ones. That missed our marks, but beat predicting no change between like cases. A 4×4 k-mesh moved r²SCAN's formation energies of seven defects by up to 0.03 eV (about 1%) in a stack on Si that is 12 Å wide, and a Si vacancy's by 0.18 eV (about 5%) in one of 11 Å. The search for forms had one round unless the method says two, and it can miss a lower one, above all in a glass. After one round, a harder search put some charge over 0.1 eV lower in r²SCAN in 18 of 70 random defects, by 0.55 eV on average (19% of those formation energies) and up to 1.3. After two, a third round did so in 8 of 50 others, by 0.47 eV on average (23% of those formation energies) and up to 1.0. A state with fewer than two unpaired electrons had our DFT code's light search for lower electronic states, and its standard one lowered none of 180 such states. In 139 defects, VASP's r²SCAN levels on the same structures differed by 0.02 eV on average (0.8% of the first layer's HSE06 gap). In 73 cases drawn at random, a wider search from another seed found a passivated form over 0.1 eV lower in r²SCAN for 21, by up to 3.44 eV (74% of its binding energy). In 69 cases, VASP's r²SCAN binding energy on the same structures differed by 0.03 eV on average (0.5%).", "notes": ["Bare: The defect may have further levels in its own layer's wider gap, since a charge whose orbital lies in the bands of Si can't be kept on it here.", "Bare: At a level outside the gap of Si, one of the two charges would in time give its carrier to those bands. It stays at the defect here, since this thin cell's gap is wider or its own atoms hold it.", "With the passivant: Other charges were tried only in r²SCAN, which gave none that HSE06 took up. This cell can't show a shallow level.", "With the passivant: The defect may have further levels in its own layer's wider gap, since a charge whose orbital lies in the bands of Si can't be kept on it here."], "conventions": "Edges, levels and orbitals count from each functional's own valence edge of Si, where that layer comes nearest to the bare defect. A built-in field makes that edge vary with depth, which moves any energy that changes the charge. A binding energy is what it takes to remove the passivant, and a reaction energy is negative where passivation gives energy off. A solid element has its r²SCAN structure, a dense k-mesh, and no spin unless it's Cr, Mn, Fe, Co or Ni. A hybrid's energy for a metal is a doubtful zero, as the program often warned there of an unstable state, and its search lowered Co and Ni by 0.1 to 0.3 eV an atom. An energy at an edge or at mid-gap has the Fermi level there in Si, and each defect in its lowest held charge. Atoms keep their numbers in the clean stack, added ones follow those, and z runs across the layers. Each near atom is at its periodic image nearest the defect, so a bond may cross the cell's edge. An IAO charge is an atom's charge in our DFT code's intrinsic atomic orbitals.", "band_edges_eV": {"HSE06": {"Si": {"valence": 0.0, "conduction": 1.13}, "amorphous Si₄O₅N₂": {"valence": -2.36, "conduction": 3.64}}, "HISS": {"Si": {"valence": 0.0, "conduction": 1.41}, "amorphous Si₄O₅N₂": {"valence": -2.69, "conduction": 4.17}}, "TASK": {"Si": {"valence": 0.0, "conduction": 1.0}, "amorphous Si₄O₅N₂": {"valence": -2.26, "conduction": 4.36}}, "r²SCAN": {"Si": {"valence": 0.0, "conduction": 0.76}, "amorphous Si₄O₅N₂": {"valence": -1.97, "conduction": 3.07}}, "G₀W₀ from HSE06, in the bulk crystal, on HSE06's scale, with no like correction to the defect's levels": {"known_error": "G₀W₀'s edges aren't shown to be better than the hybrids'. It has no vertex terms or vibrations, its gap of Si is 1.41 eV, or 26% over the 1.12 measured at room temperature, and a start from r²SCAN made seven crystals' gaps 6 to 15% narrower.", "Si": {"valence": -0.55, "conduction": 0.86}}}, "reaction_energy_at_mid-gap_eV": {"exchanging atoms with fcc Al and Si": {"HSE06": -1.47, "HISS": -1.6, "r²SCAN": -1.45}}, "effect on the gap of Si": {"bare, it is neutral across the gap; with the passivant, it is neutral across the gap": ["HSE06", "r²SCAN"], "bare, it has a deep level in the gap; with the passivant, it is neutral across the gap": ["HISS"]}, "lowest_held_charges_as_the_Fermi_level_rises_through_that_gap": {"bare": {"HSE06": ["0"], "HISS": ["+1", "0"], "TASK": ["0"], "r²SCAN": ["0"]}, "passivated": {"HSE06": ["0"], "HISS": ["0"], "r²SCAN": ["0"]}}, "charge_transition_levels_eV": {"bare": {"+1/0": {"HSE06": -0.12, "HISS": 0.05, "TASK": -0.55, "r²SCAN": -0.46}, "0/−1": {"HSE06": 1.31, "HISS": 1.68, "TASK": 1.19, "r²SCAN": 1.07}}, "passivated": "No deep level was found."}, "agreement_of_the_functionals": {"all_give_the_reaction_with_the_elements_one_sign": true, "all_give_one_effect_on_the_gap": false}, "bare_at_mid-gap_in_HSE06": [{"charge": "0", "net_spin_moment_mu_B": 1, "atoms": [{"atom": "Si147", "bonds_angstrom": {"O186": 1.632, "N140": 1.735, "N132": 1.782}, "bond_angles_degrees": [88.8, 110.2, 124.1], "iao_charge": 1.22, "iao_charge_in_the_clean_stack": 1.41}], "largest_move_of_a_host_atom_angstrom": {"within 5 Å": 1.08, "beyond": 0.09}, "hirshfeld_spins": {"Si147": 0.67}, "hyperfine_couplings_MHz": [{"atom": "Si147", "isotope": "Si-29", "isotropic": -1045.5, "principal_values": [-1158.6, -990.1, -987.8]}, {"atom": "O186", "isotope": "O-17", "isotropic": -111.1, "principal_values": [-132.0, -101.5, -99.6]}, {"atom": "N132", "isotope": "N-14", "isotropic": 31.8, "principal_values": [27.7, 28.0, 39.7]}, {"atom": "Si183", "isotope": "Si-29", "isotropic": -28.6, "principal_values": [-32.6, -26.6, -26.6]}], "localised_orbitals": [{"eV": -0.97, "spin": "up", "filling": 1.0, "share_on_the_near_atoms": 0.84, "largest_shares": {"Si147": 0.5, "N132": 0.1, "N140": 0.08, "O186": 0.08}}, {"eV": 2.08, "spin": "down", "filling": 0.0, "share_on_the_near_atoms": 0.43, "largest_shares": {"Si147": 0.26}}], "included_correction_for_periodic_images_eV": 0.0}], "passivated_in_HSE06": [{"charge": "0", "net_spin_moment_mu_B": 0, "atoms": [{"atom": "Al237", "bonds_angstrom": {"O186": 1.673, "N140": 1.774, "N132": 1.824}, "bond_angles_degrees": [89.7, 124.6, 142.9], "iao_charge": 1.38}], "new_bonds_angstrom": {"N132–Al237": 1.82, "N140–Al237": 1.77, "O186–Al237": 1.67}, "largest_move_of_a_host_atom_angstrom": {"within 5 Å": 0.18, "beyond": 0.08}, "included_correction_for_periodic_images_eV": 0.0, "near_atoms_angstrom": {"Al237": [0.0, 0.0, 0.0], "O186": [-0.37, -0.09, 1.63], "N140": [1.28, -0.94, -0.79], "N132": [-0.71, 0.4, -1.63], "Si163": [0.34, -0.88, -2.26], "Si183": [-0.66, -1.17, 2.8], "Si180": [-2.28, 0.86, -2.13], "Si167": [2.94, -1.03, -0.95], "N139": [-0.64, -2.3, -2.38], "O209": [-1.69, -2.27, 2.16], "O191": [-2.87, 2.1, -1.17], "N134": [-3.13, -0.72, -2.18], "O198": [0.68, -1.96, 3.28], "O189": [3.87, -0.57, 0.29], "O188": [3.34, 0.06, -2.1], "N125": [1.43, -0.88, -3.67], "H144": [-3.06, 2.42, 1.65]}}], "charges_tried_and_not_held_with_the_passivant": {"r²SCAN": {"−2": "an electron lay in the stack's own empty states, wholly or in part"}}, "run_times": ["r²SCAN relaxation in our DFT code, 8 runs (235 to 236 atoms): 60 to 185 s each on 16 vCPUs (AMD EPYC).", "search of the defect's forms with the learned potential PET-MAD, 2 runs (235 atoms): 159 to 269 s each on 16 vCPUs (AMD EPYC, Intel Xeon).", "r²SCAN single point with a search for lower states in our DFT code, 4 runs (235 to 236 atoms): 84 to 131 s each on 16 vCPUs (AMD EPYC).", "r²SCAN rough single points on the proposed forms in our DFT code, 3 runs (235 atoms): 32 to 127 s each on 16 vCPUs (AMD EPYC, AMD EPYC 9755, Intel Xeon Platinum 8488C).", "HSE06 relaxation in our DFT code (236 atoms): 245 s on 16 vCPUs (AMD EPYC).", "HSE06 single point with a search for lower states in our DFT code, 4 runs (235 to 236 atoms): 29 to 38 s each on one H200.", "HSE06 relaxation in our DFT code, 3 runs (235 atoms): 14 to 23 s each on one H200.", "HISS single point with a search for lower states in our DFT code, 4 runs (235 to 236 atoms): 46 to 55 s each on one H200.", "TASK single point with a search for lower states in our DFT code, 4 runs (235 to 236 atoms): 90 to 179 s each on 16 vCPUs (AMD EPYC).", "r²SCAN relaxation in our DFT code, 3 runs (235 atoms): 12 to 17 s each on one H100.", "r²SCAN single point with a search for lower states in our DFT code (235 atoms): 12 s on one H100.", "HSE06 relaxation in our DFT code (235 atoms): 13 s on one H100.", "HSE06 single point with a search for lower states in our DFT code (235 atoms): 40 s on one H100.", "HISS single point with a search for lower states in our DFT code (235 atoms): 51 s on one H100."]}